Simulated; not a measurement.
{"formula": "Cs2TlLaF6", "space_group": "P2_1/c", "property": "orbital make-up of the electronic states", "method": {"name": "r²SCAN, with Löwdin's projections of the states", "program": "our DFT code", "known_error": "In our tests on 61 crystals, our DFT code and VASP agreed within 0.05 eV on a centre and 1 point on a share nine times in ten, but another choice of orbitals often changes a share by 10 to 60% of itself, and typically moves a centre by 0.1 eV, or by 0.3 for an early metal's d and 0.7 for a metal's p."}, "notes": ["Our DFT code projects the states on free atoms' orbitals, made orthogonal by Löwdin's method, and our own script averages over energy, so counts and shares are approximate.", "A shell's centre is the mean energy of the middle 80% of its filled states, over all its element's atoms, and its marks are the means around their 10% and 90% points. Its count includes its share of the bonds, so a formally empty shell has one too.", "What a shell has below the lowest energy that is counted, as in the 2s bands of N, O and F, is left out, so its count can be short.", "Energies are from the valence-band top, and states are counted down to −12 eV, or −17 for Cs 5p and Tl 6s. A shell may have gaps between its marks, so its centre is a mean and needn't be a level. Weight in a distant band can pull a mark far out, and the centre too.", "The shares of the highest filled and the lowest empty state are means over any states that are degenerate with them. Those within 0.3 eV can differ, since a flatter band nearby can outweigh that state.", "The rest of the states lies in shells that aren't named, such as most elements' outer s, or in no orbital, as between the atoms. Most metals' empty p shells aren't projected on, so their neighbours' counts and shares take in part of that weight.", "The empty d shell of Cs isn't projected on, so the other atoms' shares take in part of that weight.", "The d shell of La is wide enough to take in part of the neighbours' states, so its weight in the filled states can be too high.", "The f shell of La is empty in the free atom, so its count is mixed in from other states, and its weight in the filled states depends much on the projection.", "r²SCAN puts the empty f levels of La too low, so their share of the lowest empty states can be too high.", "These states are calculated without spin–orbit coupling, which would split Cs 5p and Tl 6p.", "The remaining notes are on the crystal's structure and ground state.", "Without spin–orbit coupling, the gap in r²SCAN of a halide of Tl or Pb is typically about 10% too narrow.", "With spin–orbit coupling a gap in r²SCAN is usually too narrow, so it needn't be nearer the real one than the gap without."], "values": {"filled_shells": {"Cs 5p": {"electrons_per_atom": 5.9, "centre_eV": -6.25, "lower_mark_eV": -6.4, "upper_mark_eV": -5.6}, "Tl 6s": {"electrons_per_atom": 1.9, "centre_eV": -1.96, "lower_mark_eV": -4.1, "upper_mark_eV": -0.1}, "Tl 6p": {"electrons_per_atom": 0.4, "centre_eV": -2.99, "lower_mark_eV": -6.2, "upper_mark_eV": -2.0}, "La 5d": {"electrons_per_atom": 1.0, "centre_eV": -2.8, "lower_mark_eV": -4.5, "upper_mark_eV": -2.2}, "La 4f": {"electrons_per_atom": 0.2, "centre_eV": -2.11, "lower_mark_eV": -2.6, "upper_mark_eV": -1.2}, "F 2p": {"electrons_per_atom": 5.6, "centre_eV": -2.26, "lower_mark_eV": -3.1, "upper_mark_eV": -1.8}}, "shares_within_0.3_eV_of_the_valence_band_top_percent": {"Tl 6s": 46, "F 2p": 45, "La 5d": 1, "La 4f": 1, "the rest": 6}, "shares_within_0.3_eV_of_the_conduction_band_bottom_percent": {"Tl 6p": 56, "La 4f": 4, "F 2p": 4, "La 5d": 2, "Tl 6s": 1, "the rest": 33}, "shares_of_the_highest_filled_state_percent": {"F 2p": 49, "Tl 6s": 44, "La 4f": 2, "the rest": 5}, "shares_of_the_lowest_empty_state_percent": {"Tl 6p": 55, "F 2p": 4, "La 5d": 3, "La 4f": 2, "Tl 6s": 1, "the rest": 35}}, "structure": {"cell": {"a": 6.919, "b": 7.048, "c": 11.949, "beta": 125.06}, "sites": [["Cs", "4e", 0.2372, 0.039, 0.7488], ["Tl", "2a", 0, 0, 0], ["La", "2d", 0.5, 0, 0.5], ["F", "4e", 0.1914, 0.1912, 0.4592], ["F", "4e", 0.2588, 0.7359, 0.4473], ["F", "4e", 0.3591, 0.0365, 0.2714]], "relaxed_in": "r²SCAN", "starting_structure": "a calculated one from the Alexandria database"}, "ground_state": {"method": "r²SCAN", "program": "our DFT code", "energy_above_hull_meV_per_atom": 47, "magnetic_order": "none"}, "notes_on_the_results": {"notes": ["The highest energy at which Cs 5p holds most of the states is −6.11 eV, and the next band begins 1.90 eV above that."]}, "run_times": {"this_property": ["Our DFT code, r²SCAN single point with density of states (20 atoms, 48 k-points, 384-point k-mesh for the density of states): 74 s on 16 vCPUs (Intel Xeon)."]}}